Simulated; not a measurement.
{"formula": "La2CoSi3", "space_group": "P6/mmm", "property": "relaxed structure and formation energy", "method": {"name": "r²SCAN", "program": "dft", "known_error": "On magnetic metals in our tests, it missed measured formation enthalpies by 0.08 eV per atom and volumes by 2% on average. Its competing phases and elements may have used one too. Put on one zero, their energies agreed within 0.13 meV per atom in nine of ten, but about one magnetic run in fifty ended in another state."}, "notes": ["A learned potential took the relaxation's first steps, and DFT finished it. No distortion of lower symmetry was looked for, except any that an order of spins or orbitals brings, so the crystal may be unstable against one.", "The hull is built from a list of measured and predicted phases of these elements, in the same method. Most of those were relaxed by a learned potential and then loosely by DFT, which in a few left the potential's cell as it was.", "In our tests the cohesive energies of 22 transition metals missed by 0.4 eV per atom on average, and a compound carries its elements' errors in proportion.", "The states at the Fermi level are averaged over about 0.1 eV.", "A label such as La1 counts that element's sites, in the structure's order.", "The formation energy is relative to double hcp La, ferromagnetic fcc Co (lower in r²SCAN than its usual form) and diamond Si.", "r²SCAN puts the magnetic metals Cr, Fe and Co too low in energy beside many of their compounds, so one that has been made can seem unstable, most of all where that element is among its competing phases. In our tests, the formation energies of CoSb, Co₂P, Zr₂Co, HfCo₂, FeGe, FeSi and Cr₃Si lay about 0.1 to 0.2 eV per atom above measured ones, but those of Pt's alloys with Cr or Fe (CrPt₃, FePt, FePt₃ and Fe₃Pt) lay about as far below."], "caution": "Some of these results are doubtful; see the notes after them.", "structure": {"cell": {"a": 8.142, "c": 4.402}, "sites": [["La", "1a", 0, 0, 0], ["La", "3f", 0.5, 0, 0], ["Co", "2d", "1/3", "2/3", 0.5], ["Si", "6m", 0.1712, 0.3424, 0.5]], "relaxed_in": "r²SCAN", "before_relaxation": {"source": "a guess, made by putting other elements into a structure that a learned potential had relaxed, and scaling its cell", "space_group": "P6/mmm", "cell": {"a": 8.224, "c": 4.297}, "sites": [["La", "1a", 0, 0, 0], ["La", "3f", 0.5, 0, 0], ["Co", "2d", "1/3", "2/3", 0.5], ["Si", "6m", 0.1667, 0.3334, 0.5]]}}, "values": {"formation_energy_eV_per_atom": -0.741, "energy_above_hull_meV_per_atom": 0, "cohesive_energy_eV_per_atom": 5.17, "band_gap_eV": 0.0, "states_at_fermi_level_per_eV_per_atom": 0.51, "unenhanced_sommerfeld_coefficient_mJ_per_K2_per_mol_of_atoms": 1.19, "density_g_per_cm3": 5.53, "volume_Å3_per_atom": 21.06, "magnetic_order": "antiferromagnetic", "kind_of_order_is_decided_in_this_method": true, "net_moment_μB_per_formula_unit": 0.0, "dimensions_of_bonding": 3, "is_polar": false, "nearest_neighbours_Å": {"Co–Si": 2.29, "La–Si": 3.2}, "neighbours": {"La1": "12 Si at 3.27 Å", "La2": "8 Si at 3.20 Å and 4 Co at 3.22 Å", "Co": "3 Si at 2.29 Å and 6 La at 3.22 Å", "Si": "1 Co at 2.29 Å, 2 Si at 2.41 Å and 6 La (4 at 3.20 and 2 at 3.27 Å)"}, "lowest_mixture_of_other_formulas": [{"formula": "LaCoSi2", "space_group": "R-3m", "share_of_atoms": 0.667, "formation_energy_eV_per_atom": -0.705, "structure_is_from": "Alexandria"}, {"formula": "LaSi", "space_group": "Cmcm", "share_of_atoms": 0.333, "formation_energy_eV_per_atom": -0.809, "structure_is_from": "the Materials Project"}], "energy_above_that_mixture_meV_per_atom": -1}, "notes_on_the_results": {"notes": ["Learned potentials relaxed some other structures of this formula and put them higher, and DFT didn't calculate them. The nearest is in space group P-6m2, and is estimated to lie about 155 meV per atom higher.", "The relaxed crystal is itself among the listed phases, one built by analogy.", "Only some starts reach its moments, and DFT often gives such a metal moments that the real one lacks, so this one's may not be real.", "In its magnetic order, a distortion shifts atoms by up to 0.01 Å, which is averaged out in the structure that is given."]}, "run_times": {"relaxation_and_ground_state": ["The learned potential PET-OMat, first guess at the structure, which DFT may not use (12 atoms): 10 s on 4 vCPUs (Intel Xeon).", "r²SCAN single point, 11 runs (12 atoms): from 11 s (200 k-points, light settings) to 37 s (200 k-points, spin-polarised, light settings) on 4 vCPUs (AMD EPYC), summing to 4.4 min.", "r²SCAN single point, 8 runs (24 atoms, spin-polarised): from 15 s (100 k-points, light settings) to 46 s (216 k-points) on 16 vCPUs (AMD EPYC), summing to 3.4 min.", "r²SCAN relaxation, 4 runs: from 7 s (12 atoms, 225 k-points, 4 steps) to 52 s (24 atoms, 84 k-points, spin-polarised, 5 steps) on 16 vCPUs (AMD EPYC), summing to 91 s.", "r²SCAN single point with band energies (24 atoms, 216 k-points, bands at 114 k-points, spin-polarised): 2.0 min on 16 vCPUs (AMD EPYC).", "Together these used 2.2 vCPU-hours."]}}